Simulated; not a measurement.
{"material": "amorphous Ba₀.₅Si₀.₅O₀.₉₁N₀.₃₉ on GaN", "family": "amorphous insulators on GaN and silicon carbide", "design": {"channel": "GaN", "host": "Si", "guest": "Ba", "share": 0.5, "nitrogen": 0.3}, "what": "one periodic stack of amorphous Ba₀.₅Si₀.₅O₀.₉₁N₀.₃₉ and GaN(0001), with two interfaces", "formula": "Ba25Ga120H18N142O51Si25", "method": "Quenched from the melt with the learned potential PET-MAD, and partly relaxed in r²SCAN with the channel's inner planes held. The barriers use this stack's line-up, HSE06 edges for the channel, and dielectric-dependent PBE0 edges for the vibrating glass. The channel is two mirrored halves, whose backs are capped with hydrogen and face each other across a gap.", "check_against_measurements": {"summary": "Barriers for holes were compared with 18 photoemission values from three groups, mostly of simple oxides on GaN. A change of insulator within one group's values was 0.63 eV off, against 1.03 eV for predicting no change, but among the metal oxides alone it was hardly better than predicting no change. Barriers for electrons failed the same check (1.6 eV off, no better than no change), and oxynitrides, the interface's own dipole and the other properties are unchecked.", "properties": {"barrier for holes": {"bar": "missed, with an error in a change of 0.63 eV, where 0.5 was allowed and predicting no change gives 1.03", "least_change_taken_as_resolved": "0.65 eV"}}, "failed": {"barrier for electrons": "an error in a change of 1.63 eV, against a bar of 0.50 and 1.60 for predicting no change"}}, "known_limit": "Against 12 measured cases on GaN and SiC, ten of this method's conduction edges were within about 0.8 eV, as often high as low. MgO's was about 3 eV too low, and that of an oxide of Al and Ti 1.5 eV too high. So a change in the barrier for electrons between insulators was no better than predicting none.", "caveats": ["By our own rule, a cell is partly crystallised if its cations' strongest Bragg peak is over half a perfect crystal's. Glassy ones have 0.15 to 0.4 of it, and some lie between.", "The hybrid's gaps of these glasses can miss those of real films by about 2 eV either way. Silica's is 9.9 eV against a measured 8.9 (Afanas'ev and Stesmans, 2000), and MgO's barriers on GaN are 2.3 eV for holes and 0.1 for electrons, against a measured 1.2 and 2.8 (Supardan and colleagues, 2019)."], "against_photoemission": "This very pair wasn't compared. In the check's SiO₂ on GaN, the barrier for holes is within 0.1 eV of the median of 2 series of measurements (whose values span 1.2 eV). Nitrogen moves the valence edge, and this design may miss by another amount.", "quench_ps": 13.8, "partly_crystallised": false, "strongest_bragg_peak_of_the_cations": 0.328, "barriers_ev": {"electrons": 1.515, "holes": 0.069}, "r2scan_gap_at_one_k_point_ev": 0.082, "largest_force_left_ev_angstrom": 0.135, "structure_from_learned_potential": {"lattice_angstrom": [[9.567, 5.524, 0.0], [-9.567, 5.524, 0.0], [0.0, 0.0, 50.875]], "sites_fractional": [["Ga", 0.9997, 0.4969, 0.5494], ["Ga", 0.1613, 0.8324, 0.5521], ["Ga", 0.9993, 0.001, 0.5512], ["Ga", 0.1643, 0.3312, 0.551], ["Ga", 0.3238, 0.6576, 0.5536], ["Ga", 0.3299, 0.1693, 0.5499], ["Ga", 0.4983, 0.5003, 0.5524], ["Ga", 0.6572, 0.8267, 0.5528], ["Ga", 0.4973, 0.9977, 0.5438], ["Ga", 0.6706, 0.3356, 0.5513], ["Ga", 0.8356, 0.6748, 0.551], ["Ga", 0.8317, 0.1608, 0.5487], ["N", 0.1648, 0.6669, 0.5399], ["N", 0.33, 0.9996, 0.5396], ["N", 0.164, 0.1669, 0.5374], ["N", 0.332, 0.4982, 0.5388], ["N", 0.4907, 0.8269, 0.5391], ["N", 0.5033, 0.3349, 0.5402], ["N", 0.6645, 0.6657, 0.5393], ["N", 0.826, 0.9911, 0.5394], ["N", 0.6642, 0.1667, 0.538], ["N", 0.8346, 0.5037, 0.5397], ["N", 0.0014, 0.8362, 0.5377], ["N", 0.9975, 0.3303, 0.5375], ["Ga", 0.1674, 0.6672, 0.5006], ["Ga", 0.3306, 0.9997, 0.4996], ["Ga", 0.1655, 0.1668, 0.4997], ["Ga", 0.3333, 0.4996, 0.5006], ["Ga", 0.499, 0.8299, 0.4998], ["Ga", 0.5008, 0.3346, 0.5007], ["Ga", 0.6664, 0.6664, 0.5007], ["Ga", 0.8326, 0.9977, 0.5005], ["Ga", 0.6679, 0.1685, 0.499], ["Ga", 0.8338, 0.5013, 0.5003], ["Ga", 0.0001, 0.8339, 0.5], ["Ga", 0.0008, 0.3332, 0.4995], ["N", 0.0, 0.5, 0.4879], ["N", 0.1667, 0.8333, 0.4879], ["N", 0.0, 0.0, 0.4879], ["N", 0.1667, 0.3333, 0.4879], ["N", 0.3333, 0.6667, 0.4879], ["N", 0.3333, 0.1667, 0.4879], ["N", 0.5, 0.5, 0.4879], ["N", 0.6667, 0.8333, 0.4879], ["N", 0.5, 0.0, 0.4879], ["N", 0.6667, 0.3333, 0.4879], ["N", 0.8333, 0.6667, 0.4879], ["N", 0.8333, 0.1667, 0.4879], ["Ga", 0.0, 0.5, 0.4494], ["Ga", 0.1667, 0.8333, 0.4494], ["Ga", 0.0, 0.0, 0.4494], ["Ga", 0.1667, 0.3333, 0.4494], ["Ga", 0.3333, 0.6667, 0.4494], ["Ga", 0.3333, 0.1667, 0.4494], ["Ga", 0.5, 0.5, 0.4494], ["Ga", 0.6667, 0.8333, 0.4494], ["Ga", 0.5, 0.0, 0.4494], ["Ga", 0.6667, 0.3333, 0.4494], ["Ga", 0.8333, 0.6667, 0.4494], ["Ga", 0.8333, 0.1667, 0.4494], ["N", 0.1667, 0.6667, 0.4368], ["N", 0.3333, 1.0, 0.4368], ["N", 0.1667, 0.1667, 0.4368], ["N", 0.3333, 0.5, 0.4368], ["N", 0.5, 0.8333, 0.4368], ["N", 0.5, 0.3333, 0.4368], ["N", 0.6667, 0.6667, 0.4368], ["N", 0.8333, 1.0, 0.4368], ["N", 0.6667, 0.1667, 0.4368], ["N", 0.8333, 0.5, 0.4368], ["N", 0.0, 0.8333, 0.4368], ["N", 1.0, 0.3333, 0.4368], ["Ga", 0.1667, 0.6667, 0.3984], ["Ga", 0.3333, 1.0, 0.3984], ["Ga", 0.1667, 0.1667, 0.3984], ["Ga", 0.3333, 0.5, 0.3984], ["Ga", 0.5, 0.8333, 0.3984], ["Ga", 0.5, 0.3333, 0.3984], ["Ga", 0.6667, 0.6667, 0.3984], ["Ga", 0.8333, 1.0, 0.3984], ["Ga", 0.6667, 0.1667, 0.3984], ["Ga", 0.8333, 0.5, 0.3984], ["Ga", 0.0, 0.8333, 0.3984], ["Ga", 1.0, 0.3333, 0.3984], ["N", 0.0, 0.5, 0.3858], ["N", 0.1667, 0.8333, 0.3858], ["N", 0.0, 0.0, 0.3858], ["N", 0.1667, 0.3333, 0.3858], ["N", 0.3333, 0.6667, 0.3858], ["N", 0.3333, 0.1667, 0.3858], ["N", 0.5, 0.5, 0.3858], ["N", 0.6667, 0.8333, 0.3858], ["N", 0.5, 0.0, 0.3858], ["N", 0.6667, 0.3333, 0.3858], ["N", 0.8333, 0.6667, 0.3858], ["N", 0.8333, 0.1667, 0.3858], ["Ga", 0.0, 0.5, 0.3473], ["Ga", 0.1667, 0.8333, 0.3473], ["Ga", 0.0, 0.0, 0.3473], ["Ga", 0.1667, 0.3333, 0.3473], ["Ga", 0.3333, 0.6667, 0.3473], ["Ga", 0.3333, 0.1667, 0.3473], ["Ga", 0.5, 0.5, 0.3473], ["Ga", 0.6667, 0.8333, 0.3473], ["Ga", 0.5, 0.0, 0.3473], ["Ga", 0.6667, 0.3333, 0.3473], ["Ga", 0.8333, 0.6667, 0.3473], ["Ga", 0.8333, 0.1667, 0.3473], ["N", 0.1667, 0.6667, 0.3347], ["N", 0.3333, 1.0, 0.3347], ["N", 0.1667, 0.1667, 0.3347], ["N", 0.3333, 0.5, 0.3347], ["N", 0.5, 0.8333, 0.3347], ["N", 0.5, 0.3333, 0.3347], ["N", 0.6667, 0.6667, 0.3347], ["N", 0.8333, 1.0, 0.3347], ["N", 0.6667, 0.1667, 0.3347], ["N", 0.8333, 0.5, 0.3347], ["N", 0.0, 0.8333, 0.3347], ["N", 1.0, 0.3333, 0.3347], ["H", 0.3333, 1.0, 0.3147], ["H", 0.1667, 0.1667, 0.3147], ["H", 0.3333, 0.5, 0.3147], ["H", 0.5, 0.8333, 0.3147], ["H", 0.6667, 0.6667, 0.3147], ["H", 0.6667, 0.1667, 0.3147], ["H", 0.8333, 0.5, 0.3147], ["H", 0.0, 0.8333, 0.3147], ["H", 1.0, 0.3333, 0.3147], ["Ga", 1.0, 0.5069, 0.0006], ["Ga", 0.1635, 0.8397, 0.0018], ["Ga", 0.9971, 0.0032, 0.0027], ["Ga", 0.1694, 0.3403, 0.0042], ["Ga", 0.3316, 0.6768, 0.0038], ["Ga", 0.3367, 0.1698, 0.0008], ["Ga", 0.4935, 0.4997, 0.9977], ["Ga", 0.657, 0.8297, 0.9958], ["Ga", 0.5105, 0.0087, 0.9989], ["Ga", 0.6728, 0.335, 0.9984], ["Ga", 0.8254, 0.6618, 0.0015], ["Ga", 0.8381, 0.1695, 0.0003], ["N", 0.1625, 0.6731, 0.0134], ["N", 0.3377, 0.0033, 0.0119], ["N", 0.1673, 0.1705, 0.0126], ["N", 0.3323, 0.5056, 0.0137], ["N", 0.5035, 0.8415, 0.013], ["N", 0.5031, 0.3373, 0.0106], ["N", 0.6594, 0.6658, 0.0115], ["N", 0.8274, 0.9961, 0.0115], ["N", 0.6736, 0.1723, 0.0132], ["N", 0.8325, 0.5003, 0.0138], ["N", 0.9932, 0.8345, 0.0129], ["N", 0.0028, 0.3396, 0.0124], ["Ga", 0.1656, 0.6671, 0.0519], ["Ga", 0.3353, 0.0003, 0.051], ["Ga", 0.1672, 0.1667, 0.052], ["Ga", 0.3348, 0.5013, 0.052], ["Ga", 0.5025, 0.8361, 0.0511], ["Ga", 0.502, 0.3352, 0.0503], ["Ga", 0.6651, 0.6671, 0.0503], ["Ga", 0.8306, 0.9983, 0.0508], ["Ga", 0.6672, 0.1676, 0.0511], ["Ga", 0.8326, 0.4993, 0.0515], ["Ga", 0.9985, 0.8325, 0.0517], ["Ga", 0.9993, 0.3341, 0.0516], ["N", 0.0, 0.5, 0.0636], ["N", 0.1667, 0.8333, 0.0636], ["N", 0.0, 0.0, 0.0636], ["N", 0.1667, 0.3333, 0.0636], ["N", 0.3333, 0.6667, 0.0636], ["N", 0.3333, 0.1667, 0.0636], ["N", 0.5, 0.5, 0.0636], ["N", 0.6667, 0.8333, 0.0636], ["N", 0.5, 0.0, 0.0636], ["N", 0.6667, 0.3333, 0.0636], ["N", 0.8333, 0.6667, 0.0636], ["N", 0.8333, 0.1667, 0.0636], ["Ga", 0.0, 0.5, 0.1021], ["Ga", 0.1667, 0.8333, 0.1021], ["Ga", 0.0, 0.0, 0.1021], ["Ga", 0.1667, 0.3333, 0.1021], ["Ga", 0.3333, 0.6667, 0.1021], ["Ga", 0.3333, 0.1667, 0.1021], ["Ga", 0.5, 0.5, 0.1021], ["Ga", 0.6667, 0.8333, 0.1021], ["Ga", 0.5, 0.0, 0.1021], ["Ga", 0.6667, 0.3333, 0.1021], ["Ga", 0.8333, 0.6667, 0.1021], ["Ga", 0.8333, 0.1667, 0.1021], ["N", 0.1667, 0.6667, 0.1147], ["N", 0.3333, 1.0, 0.1147], ["N", 0.1667, 0.1667, 0.1147], ["N", 0.3333, 0.5, 0.1147], ["N", 0.5, 0.8333, 0.1147], ["N", 0.5, 0.3333, 0.1147], ["N", 0.6667, 0.6667, 0.1147], ["N", 0.8333, 1.0, 0.1147], ["N", 0.6667, 0.1667, 0.1147], ["N", 0.8333, 0.5, 0.1147], ["N", 0.0, 0.8333, 0.1147], ["N", 1.0, 0.3333, 0.1147], ["Ga", 0.1667, 0.6667, 0.1531], ["Ga", 0.3333, 1.0, 0.1531], ["Ga", 0.1667, 0.1667, 0.1531], ["Ga", 0.3333, 0.5, 0.1531], ["Ga", 0.5, 0.8333, 0.1531], ["Ga", 0.5, 0.3333, 0.1531], ["Ga", 0.6667, 0.6667, 0.1531], ["Ga", 0.8333, 1.0, 0.1531], ["Ga", 0.6667, 0.1667, 0.1531], ["Ga", 0.8333, 0.5, 0.1531], ["Ga", 0.0, 0.8333, 0.1531], ["Ga", 1.0, 0.3333, 0.1531], ["N", 0.0, 0.5, 0.1657], ["N", 0.1667, 0.8333, 0.1657], ["N", 0.0, 0.0, 0.1657], ["N", 0.1667, 0.3333, 0.1657], ["N", 0.3333, 0.6667, 0.1657], ["N", 0.3333, 0.1667, 0.1657], ["N", 0.5, 0.5, 0.1657], ["N", 0.6667, 0.8333, 0.1657], ["N", 0.5, 0.0, 0.1657], ["N", 0.6667, 0.3333, 0.1657], ["N", 0.8333, 0.6667, 0.1657], ["N", 0.8333, 0.1667, 0.1657], ["Ga", 0.0, 0.5, 0.2042], ["Ga", 0.1667, 0.8333, 0.2042], ["Ga", 0.0, 0.0, 0.2042], ["Ga", 0.1667, 0.3333, 0.2042], ["Ga", 0.3333, 0.6667, 0.2042], ["Ga", 0.3333, 0.1667, 0.2042], ["Ga", 0.5, 0.5, 0.2042], ["Ga", 0.6667, 0.8333, 0.2042], ["Ga", 0.5, 0.0, 0.2042], ["Ga", 0.6667, 0.3333, 0.2042], ["Ga", 0.8333, 0.6667, 0.2042], ["Ga", 0.8333, 0.1667, 0.2042], ["N", 0.1667, 0.6667, 0.2168], ["N", 0.3333, 1.0, 0.2168], ["N", 0.1667, 0.1667, 0.2168], ["N", 0.3333, 0.5, 0.2168], ["N", 0.5, 0.8333, 0.2168], ["N", 0.5, 0.3333, 0.2168], ["N", 0.6667, 0.6667, 0.2168], ["N", 0.8333, 1.0, 0.2168], ["N", 0.6667, 0.1667, 0.2168], ["N", 0.8333, 0.5, 0.2168], ["N", 0.0, 0.8333, 0.2168], ["N", 1.0, 0.3333, 0.2168], ["H", 0.3333, 1.0, 0.2368], ["H", 0.1667, 0.1667, 0.2368], ["H", 0.3333, 0.5, 0.2368], ["H", 0.5, 0.8333, 0.2368], ["H", 0.6667, 0.6667, 0.2368], ["H", 0.6667, 0.1667, 0.2368], ["H", 0.8333, 0.5, 0.2368], ["H", 0.0, 0.8333, 0.2368], ["H", 1.0, 0.3333, 0.2368], ["Ba", 0.479, 0.198, 0.9237], ["Ba", 0.8455, 0.9302, 0.789], ["O", 0.2897, 0.3905, 0.7295], ["O", 0.6012, 0.6137, 0.7004], ["O", 0.6807, 0.3865, 0.8374], ["N", 0.1226, 0.4676, 0.6352], ["N", 0.2991, 0.7632, 0.8054], ["N", 0.2983, 0.5759, 0.7756], ["Si", 0.4544, 0.6679, 0.9547], ["N", 0.516, 0.5757, 0.8849], ["Ba", 0.5694, 0.6075, 0.7514], ["Si", 0.7146, 0.1811, 0.9512], ["N", 0.4745, 0.3065, 0.8754], ["O", 0.0463, 0.6464, 0.8658], ["O", 0.5978, 0.8365, 0.6819], ["O", 0.1348, 0.4781, 0.8214], ["O", 0.4189, 0.2075, 0.8227], ["O", 0.333, 0.6946, 0.9679], ["O", 0.9999, 0.4495, 0.5873], ["Si", 0.8818, 0.894, 0.8489], ["O", 0.5005, 0.6606, 0.6317], ["Ba", 0.367, 0.5742, 0.6754], ["O", 0.6979, 0.1698, 0.9196], ["O", 0.5663, 0.788, 0.7888], ["O", 0.5053, 0.5265, 0.5889], ["O", 0.2064, 0.1778, 0.6287], ["Si", 0.9954, 0.8642, 0.6641], ["O", 0.0291, 0.045, 0.9608], ["O", 0.849, 0.865, 0.8804], ["Si", 0.7087, 0.2821, 0.6735], ["Ba", 0.7539, 0.5614, 0.8795], ["O", 0.8626, 0.7248, 0.5864], ["O", 0.1391, 0.8326, 0.5884], ["N", 0.0274, 0.5677, 0.7807], ["O", 0.9691, 0.1379, 0.9167], ["O", 0.2649, 0.3718, 0.8656], ["Ba", 0.7204, 0.6161, 0.6302], ["N", 0.3372, 0.4643, 0.7819], ["Si", 0.157, 0.458, 0.6029], ["Si", 0.1681, 0.0183, 0.953], ["N", 0.424, 0.7798, 0.8798], ["O", 0.8457, 0.2918, 0.6273], ["O", 0.8884, 0.3628, 0.6734], ["O", 0.3269, 0.3367, 0.9144], ["Si", 0.1653, 0.8028, 0.7074], ["N", 0.0559, 0.7126, 0.7332], ["N", 0.9933, 0.8277, 0.6317], ["Ba", 0.6851, 0.0228, 0.8808], ["N", 0.1377, 0.1657, 0.7657], ["O", 0.1805, 0.9968, 0.9222], ["N", 0.1527, 0.3144, 0.5888], ["Ba", 0.8193, 0.8113, 0.9327], ["N", 0.8583, 0.1725, 0.9627], ["Si", 0.4718, 0.648, 0.6005], ["Si", 0.1383, 0.1867, 0.6573], ["O", 0.04, 0.9207, 0.842], ["Si", 0.8412, 0.3116, 0.5964], ["Ba", 0.9302, 0.6477, 0.8233], ["Ba", 0.7324, 0.9796, 0.6384], ["O", 0.1511, 0.3228, 0.9528], ["O", 0.595, 0.7982, 0.5878], ["Ba", 0.1257, 0.5027, 0.7346], ["O", 0.6631, 0.2727, 0.7042], ["O", 0.8084, 0.6221, 0.9655], ["O", 0.7535, 0.8598, 0.7246], ["Ba", 0.4127, 0.2563, 0.7063], ["Si", 0.2839, 0.3212, 0.7589], ["N", 0.9893, 0.1922, 0.6566], ["Si", 0.4003, 0.4005, 0.8835], ["Si", 0.6998, 0.7855, 0.6952], ["N", 0.7168, 0.3373, 0.961], ["O", 0.5616, 0.0603, 0.9636], ["Si", 0.9658, 0.6585, 0.7621], ["O", 0.3066, 0.1532, 0.9642], ["N", 0.435, 0.502, 0.9622], ["Ba", 0.2877, 0.8812, 0.851], ["Ba", 0.0161, 0.038, 0.7195], ["O", 0.8861, 0.0395, 0.8397], ["Si", 0.1723, 0.5885, 0.7972], ["Ba", 0.1717, 0.7149, 0.9302], ["Ba", 0.0613, 0.4447, 0.8691], ["O", 0.7133, 0.3403, 0.5883], ["O", 0.2646, 0.7324, 0.6998], ["Ba", 0.1753, 0.7347, 0.637], ["O", 0.4283, 0.3023, 0.7583], ["N", 0.3466, 0.5877, 0.9249], ["Ba", 0.4665, 0.6308, 0.8317], ["O", 0.8134, 0.1656, 0.5844], ["O", 0.7939, 0.5562, 0.7576], ["Si", 0.4334, 0.6581, 0.896], ["N", 0.6186, 0.7966, 0.9587], ["O", 0.1383, 0.8723, 0.9662], ["N", 0.3031, 0.6134, 0.5914], ["N", 0.8298, 0.8153, 0.6738], ["Ba", 0.4867, 0.2229, 0.6246], ["O", 0.9823, 0.7963, 0.7786], ["O", 0.4287, 0.8714, 0.7574], ["Si", 0.9949, 0.177, 0.947], ["Ba", 0.1178, 0.1006, 0.8843], ["Si", 0.4127, 0.7672, 0.7812], ["Ba", 0.2495, 0.964, 0.7698], ["Si", 0.1687, 0.1728, 0.5976], ["O", 0.996, 0.5352, 0.9644], ["Ba", 0.5212, 0.969, 0.711], ["O", 0.6675, 0.3899, 0.6586], ["O", 0.6208, 0.1287, 0.6599], ["Si", 0.527, 0.2522, 0.8482], ["Si", 0.9754, 0.3324, 0.6491], ["Si", 0.31, 0.4241, 0.9391], ["Si", 0.8435, 0.5054, 0.9525], ["Ba", 0.6279, 0.3248, 0.787], ["O", 0.7661, 0.7604, 0.8314], ["O", 0.5413, 0.1174, 0.8572], ["N", 0.0307, 0.0134, 0.5883], ["O", 0.2734, 0.3056, 0.6726], ["Ba", 0.1833, 0.2461, 0.8172], ["O", 0.8685, 0.5476, 0.9217], ["O", 0.1029, 0.0361, 0.6711], ["N", 0.0665, 0.7809, 0.6802], ["Ba", 0.8242, 0.5726, 0.7025], ["O", 0.3161, 0.1863, 0.5857], ["O", 0.2686, 0.9709, 0.7161], ["Si", 0.0088, 0.8557, 0.5995]]}, "structure_after_r2scan": {"lattice_angstrom": [[9.567, 5.524, 0.0], [-9.567, 5.524, 0.0], [0.0, 0.0, 50.875]], "sites_fractional": [["Ga", 0.0027, 0.498, 0.5491], ["Ga", 0.1665, 0.8352, 0.5512], ["Ga", 0.0008, 0.0009, 0.5519], ["Ga", 0.1657, 0.33, 0.5514], ["Ga", 0.3299, 0.6616, 0.5535], ["Ga", 0.3313, 0.1652, 0.5504], ["Ga", 0.4996, 0.4987, 0.5518], ["Ga", 0.6564, 0.8271, 0.5525], ["Ga", 0.4968, 0.9996, 0.5579], ["Ga", 0.6721, 0.3328, 0.5506], ["Ga", 0.836, 0.6736, 0.5504], ["Ga", 0.8292, 0.1609, 0.5494], ["N", 0.1672, 0.6666, 0.5397], ["N", 0.3319, 0.9998, 0.5392], ["N", 0.1653, 0.1663, 0.5379], ["N", 0.3325, 0.4974, 0.5389], ["N", 0.4928, 0.8302, 0.5399], ["N", 0.5038, 0.3337, 0.54], ["N", 0.6655, 0.6656, 0.5389], ["N", 0.8285, 0.9925, 0.54], ["N", 0.6646, 0.1649, 0.5384], ["N", 0.8371, 0.5041, 0.5392], ["N", 0.0021, 0.8366, 0.5377], ["N", 0.9993, 0.3301, 0.5378], ["Ga", 0.1683, 0.6677, 0.5007], ["Ga", 0.3343, 0.9999, 0.501], ["Ga", 0.1663, 0.1666, 0.5002], ["Ga", 0.3333, 0.5001, 0.5008], ["Ga", 0.4985, 0.8335, 0.5016], ["Ga", 0.5005, 0.3337, 0.5008], ["Ga", 0.6663, 0.6671, 0.5007], ["Ga", 0.8325, 0.998, 0.5009], ["Ga", 0.6649, 0.1651, 0.5006], ["Ga", 0.8337, 0.5009, 0.5003], ["Ga", 0.001, 0.8345, 0.5001], ["Ga", 0.0003, 0.3324, 0.4999], ["N", 0.0, 0.5, 0.4879], ["N", 0.1667, 0.8333, 0.4879], ["N", 0.0, 0.0, 0.4879], ["N", 0.1667, 0.3333, 0.4879], ["N", 0.3333, 0.6667, 0.4879], ["N", 0.3333, 0.1667, 0.4879], ["N", 0.5, 0.5, 0.4879], ["N", 0.6667, 0.8333, 0.4879], ["N", 0.5, 0.0, 0.4879], ["N", 0.6667, 0.3333, 0.4879], ["N", 0.8333, 0.6667, 0.4879], ["N", 0.8333, 0.1667, 0.4879], ["Ga", 0.0, 0.5, 0.4494], ["Ga", 0.1667, 0.8333, 0.4494], ["Ga", 0.0, 0.0, 0.4494], ["Ga", 0.1667, 0.3333, 0.4494], ["Ga", 0.3333, 0.6667, 0.4494], ["Ga", 0.3333, 0.1667, 0.4494], ["Ga", 0.5, 0.5, 0.4494], ["Ga", 0.6667, 0.8333, 0.4494], ["Ga", 0.5, 0.0, 0.4494], ["Ga", 0.6667, 0.3333, 0.4494], ["Ga", 0.8333, 0.6667, 0.4494], ["Ga", 0.8333, 0.1667, 0.4494], ["N", 0.1667, 0.6667, 0.4368], ["N", 0.3333, 1.0, 0.4368], ["N", 0.1667, 0.1667, 0.4368], ["N", 0.3333, 0.5, 0.4368], ["N", 0.5, 0.8333, 0.4368], ["N", 0.5, 0.3333, 0.4368], ["N", 0.6667, 0.6667, 0.4368], ["N", 0.8333, 1.0, 0.4368], ["N", 0.6667, 0.1667, 0.4368], ["N", 0.8333, 0.5, 0.4368], ["N", 0.0, 0.8333, 0.4368], ["N", 1.0, 0.3333, 0.4368], ["Ga", 0.1667, 0.6667, 0.3984], ["Ga", 0.3333, 1.0, 0.3984], ["Ga", 0.1667, 0.1667, 0.3984], ["Ga", 0.3333, 0.5, 0.3984], ["Ga", 0.5, 0.8333, 0.3984], ["Ga", 0.5, 0.3333, 0.3984], ["Ga", 0.6667, 0.6667, 0.3984], ["Ga", 0.8333, 1.0, 0.3984], ["Ga", 0.6667, 0.1667, 0.3984], ["Ga", 0.8333, 0.5, 0.3984], ["Ga", 0.0, 0.8333, 0.3984], ["Ga", 1.0, 0.3333, 0.3984], ["N", 0.0, 0.5, 0.3858], ["N", 0.1667, 0.8333, 0.3858], ["N", 0.0, 0.0, 0.3858], ["N", 0.1667, 0.3333, 0.3858], ["N", 0.3333, 0.6667, 0.3858], ["N", 0.3333, 0.1667, 0.3858], ["N", 0.5, 0.5, 0.3858], ["N", 0.6667, 0.8333, 0.3858], ["N", 0.5, 0.0, 0.3858], ["N", 0.6667, 0.3333, 0.3858], ["N", 0.8333, 0.6667, 0.3858], ["N", 0.8333, 0.1667, 0.3858], ["Ga", 0.0, 0.5, 0.3473], ["Ga", 0.1667, 0.8333, 0.3473], ["Ga", 0.0, 0.0, 0.3473], ["Ga", 0.1667, 0.3333, 0.3473], ["Ga", 0.3333, 0.6667, 0.3473], ["Ga", 0.3333, 0.1667, 0.3473], ["Ga", 0.5, 0.5, 0.3473], ["Ga", 0.6667, 0.8333, 0.3473], ["Ga", 0.5, 0.0, 0.3473], ["Ga", 0.6667, 0.3333, 0.3473], ["Ga", 0.8333, 0.6667, 0.3473], ["Ga", 0.8333, 0.1667, 0.3473], ["N", 0.1667, 0.6667, 0.3347], ["N", 0.3333, 1.0, 0.3347], ["N", 0.1667, 0.1667, 0.3347], ["N", 0.3333, 0.5, 0.3347], ["N", 0.5, 0.8333, 0.3347], ["N", 0.5, 0.3333, 0.3347], ["N", 0.6667, 0.6667, 0.3347], ["N", 0.8333, 1.0, 0.3347], ["N", 0.6667, 0.1667, 0.3347], ["N", 0.8333, 0.5, 0.3347], ["N", 0.0, 0.8333, 0.3347], ["N", 1.0, 0.3333, 0.3347], ["H", 0.3333, 1.0, 0.3147], ["H", 0.1667, 0.1667, 0.3147], ["H", 0.3333, 0.5, 0.3147], ["H", 0.5, 0.8333, 0.3147], ["H", 0.6667, 0.6667, 0.3147], ["H", 0.6667, 0.1667, 0.3147], ["H", 0.8333, 0.5, 0.3147], ["H", 0.0, 0.8333, 0.3147], ["H", 1.0, 0.3333, 0.3147], ["Ga", 0.0012, 0.5049, 0.0002], ["Ga", 0.1649, 0.8361, 0.0013], ["Ga", 0.9982, 0.0005, 0.0019], ["Ga", 0.1722, 0.3397, 0.005], ["Ga", 0.3319, 0.6744, 0.003], ["Ga", 0.3377, 0.1668, 0.9999], ["Ga", 0.4939, 0.4959, 0.9979], ["Ga", 0.6556, 0.8242, 0.9954], ["Ga", 0.5124, 0.007, 0.9984], ["Ga", 0.6747, 0.3323, 0.9982], ["Ga", 0.8262, 0.659, 0.0016], ["Ga", 0.8402, 0.1665, 0.0001], ["N", 0.1636, 0.6707, 0.0134], ["N", 0.339, 0.0011, 0.0118], ["N", 0.1687, 0.1683, 0.0124], ["N", 0.3347, 0.5057, 0.0142], ["N", 0.5035, 0.8395, 0.0127], ["N", 0.5039, 0.3334, 0.0107], ["N", 0.6599, 0.6621, 0.0118], ["N", 0.8285, 0.9927, 0.0114], ["N", 0.6755, 0.1699, 0.0131], ["N", 0.8339, 0.4977, 0.0139], ["N", 0.995, 0.8327, 0.0128], ["N", 0.0041, 0.338, 0.0125], ["Ga", 0.1658, 0.6669, 0.0516], ["Ga", 0.3354, 0.0001, 0.0507], ["Ga", 0.1673, 0.1662, 0.0518], ["Ga", 0.3352, 0.5018, 0.0521], ["Ga", 0.5023, 0.8358, 0.0508], ["Ga", 0.5019, 0.3345, 0.0501], ["Ga", 0.665, 0.6666, 0.0502], ["Ga", 0.8308, 0.9976, 0.0505], ["Ga", 0.6673, 0.1674, 0.0509], ["Ga", 0.8327, 0.499, 0.0514], ["Ga", 0.9987, 0.8324, 0.0514], ["Ga", 0.9991, 0.3341, 0.0515], ["N", 0.0, 0.5, 0.0636], ["N", 0.1667, 0.8333, 0.0636], ["N", 0.0, 0.0, 0.0636], ["N", 0.1667, 0.3333, 0.0636], ["N", 0.3333, 0.6667, 0.0636], ["N", 0.3333, 0.1667, 0.0636], ["N", 0.5, 0.5, 0.0636], ["N", 0.6667, 0.8333, 0.0636], ["N", 0.5, 0.0, 0.0636], ["N", 0.6667, 0.3333, 0.0636], ["N", 0.8333, 0.6667, 0.0636], ["N", 0.8333, 0.1667, 0.0636], ["Ga", 0.0, 0.5, 0.1021], ["Ga", 0.1667, 0.8333, 0.1021], ["Ga", 0.0, 0.0, 0.1021], ["Ga", 0.1667, 0.3333, 0.1021], ["Ga", 0.3333, 0.6667, 0.1021], ["Ga", 0.3333, 0.1667, 0.1021], ["Ga", 0.5, 0.5, 0.1021], ["Ga", 0.6667, 0.8333, 0.1021], ["Ga", 0.5, 0.0, 0.1021], ["Ga", 0.6667, 0.3333, 0.1021], ["Ga", 0.8333, 0.6667, 0.1021], ["Ga", 0.8333, 0.1667, 0.1021], ["N", 0.1667, 0.6667, 0.1147], ["N", 0.3333, 1.0, 0.1147], ["N", 0.1667, 0.1667, 0.1147], ["N", 0.3333, 0.5, 0.1147], ["N", 0.5, 0.8333, 0.1147], ["N", 0.5, 0.3333, 0.1147], ["N", 0.6667, 0.6667, 0.1147], ["N", 0.8333, 1.0, 0.1147], ["N", 0.6667, 0.1667, 0.1147], ["N", 0.8333, 0.5, 0.1147], ["N", 0.0, 0.8333, 0.1147], ["N", 1.0, 0.3333, 0.1147], ["Ga", 0.1667, 0.6667, 0.1531], ["Ga", 0.3333, 1.0, 0.1531], ["Ga", 0.1667, 0.1667, 0.1531], ["Ga", 0.3333, 0.5, 0.1531], ["Ga", 0.5, 0.8333, 0.1531], ["Ga", 0.5, 0.3333, 0.1531], ["Ga", 0.6667, 0.6667, 0.1531], ["Ga", 0.8333, 1.0, 0.1531], ["Ga", 0.6667, 0.1667, 0.1531], ["Ga", 0.8333, 0.5, 0.1531], ["Ga", 0.0, 0.8333, 0.1531], ["Ga", 1.0, 0.3333, 0.1531], ["N", 0.0, 0.5, 0.1657], ["N", 0.1667, 0.8333, 0.1657], ["N", 0.0, 0.0, 0.1657], ["N", 0.1667, 0.3333, 0.1657], ["N", 0.3333, 0.6667, 0.1657], ["N", 0.3333, 0.1667, 0.1657], ["N", 0.5, 0.5, 0.1657], ["N", 0.6667, 0.8333, 0.1657], ["N", 0.5, 0.0, 0.1657], ["N", 0.6667, 0.3333, 0.1657], ["N", 0.8333, 0.6667, 0.1657], ["N", 0.8333, 0.1667, 0.1657], ["Ga", 0.0, 0.5, 0.2042], ["Ga", 0.1667, 0.8333, 0.2042], ["Ga", 0.0, 0.0, 0.2042], ["Ga", 0.1667, 0.3333, 0.2042], ["Ga", 0.3333, 0.6667, 0.2042], ["Ga", 0.3333, 0.1667, 0.2042], ["Ga", 0.5, 0.5, 0.2042], ["Ga", 0.6667, 0.8333, 0.2042], ["Ga", 0.5, 0.0, 0.2042], ["Ga", 0.6667, 0.3333, 0.2042], ["Ga", 0.8333, 0.6667, 0.2042], ["Ga", 0.8333, 0.1667, 0.2042], ["N", 0.1667, 0.6667, 0.2168], ["N", 0.3333, 1.0, 0.2168], ["N", 0.1667, 0.1667, 0.2168], ["N", 0.3333, 0.5, 0.2168], ["N", 0.5, 0.8333, 0.2168], ["N", 0.5, 0.3333, 0.2168], ["N", 0.6667, 0.6667, 0.2168], ["N", 0.8333, 1.0, 0.2168], ["N", 0.6667, 0.1667, 0.2168], ["N", 0.8333, 0.5, 0.2168], ["N", 0.0, 0.8333, 0.2168], ["N", 1.0, 0.3333, 0.2168], ["H", 0.3333, 1.0, 0.2368], ["H", 0.1667, 0.1667, 0.2368], ["H", 0.3333, 0.5, 0.2368], ["H", 0.5, 0.8333, 0.2368], ["H", 0.6667, 0.6667, 0.2368], ["H", 0.6667, 0.1667, 0.2368], ["H", 0.8333, 0.5, 0.2368], ["H", 0.0, 0.8333, 0.2368], ["H", 1.0, 0.3333, 0.2368], ["Ba", 0.481, 0.1703, 0.9186], ["Ba", 0.8703, 0.9148, 0.7876], ["O", 0.3157, 0.387, 0.7332], ["O", 0.5994, 0.5809, 0.7009], ["O", 0.7, 0.3654, 0.8379], ["N", 0.1275, 0.4673, 0.6355], ["N", 0.3216, 0.7571, 0.8045], ["N", 0.3269, 0.5596, 0.7794], ["Si", 0.4485, 0.6541, 0.9544], ["N", 0.5265, 0.5696, 0.8851], ["Ba", 0.5826, 0.5944, 0.751], ["Si", 0.7204, 0.1782, 0.951], ["N", 0.4864, 0.3033, 0.8735], ["O", 0.0706, 0.6337, 0.8716], ["O", 0.6087, 0.8111, 0.6821], ["O", 0.1482, 0.4816, 0.8231], ["O", 0.438, 0.1774, 0.8234], ["O", 0.3295, 0.685, 0.9671], ["O", 0.0103, 0.4572, 0.5873], ["Si", 0.9024, 0.8756, 0.8488], ["O", 0.51, 0.6514, 0.6312], ["Ba", 0.3695, 0.5611, 0.6724], ["O", 0.7102, 0.1684, 0.9195], ["O", 0.5918, 0.784, 0.7906], ["O", 0.5087, 0.5206, 0.5882], ["O", 0.2093, 0.1772, 0.6302], ["Si", 0.9956, 0.8432, 0.6628], ["O", 0.0315, 0.0343, 0.9612], ["O", 0.8624, 0.8462, 0.8802], ["Si", 0.7062, 0.2584, 0.6732], ["Ba", 0.7637, 0.5517, 0.8771], ["O", 0.8626, 0.7213, 0.5858], ["O", 0.1398, 0.8293, 0.5876], ["N", 0.0571, 0.5616, 0.7791], ["O", 0.9515, 0.0996, 0.9167], ["O", 0.2707, 0.3625, 0.867], ["Ba", 0.7215, 0.5862, 0.6279], ["N", 0.3635, 0.4451, 0.7855], ["Si", 0.1639, 0.4575, 0.6031], ["Si", 0.1713, 0.0075, 0.9525], ["N", 0.4477, 0.7881, 0.8831], ["O", 0.8482, 0.3167, 0.6273], ["O", 0.8872, 0.3522, 0.6738], ["O", 0.3465, 0.3277, 0.9143], ["Si", 0.1833, 0.7952, 0.7058], ["N", 0.0743, 0.71, 0.7323], ["N", 0.9944, 0.8098, 0.6306], ["Ba", 0.7074, 0.0132, 0.8811], ["N", 0.1595, 0.1487, 0.768], ["O", 0.1818, 0.9844, 0.9218], ["N", 0.1563, 0.3125, 0.5893], ["Ba", 0.8154, 0.7943, 0.9309], ["N", 0.8636, 0.1671, 0.9628], ["Si", 0.4794, 0.6432, 0.6], ["Si", 0.1222, 0.1731, 0.6573], ["O", 0.0646, 0.9076, 0.8441], ["Si", 0.8505, 0.3227, 0.596], ["Ba", 0.9714, 0.6404, 0.8235], ["Ba", 0.739, 0.9594, 0.6348], ["O", 0.1478, 0.3051, 0.947], ["O", 0.6053, 0.7933, 0.5882], ["Ba", 0.1676, 0.5116, 0.7339], ["O", 0.6645, 0.2442, 0.7044], ["O", 0.8057, 0.6152, 0.9662], ["O", 0.7691, 0.8271, 0.7239], ["Ba", 0.4348, 0.2716, 0.7033], ["Si", 0.3062, 0.3049, 0.7608], ["N", 0.9775, 0.1827, 0.6522], ["Si", 0.4118, 0.394, 0.8832], ["Si", 0.7047, 0.7522, 0.6946], ["N", 0.7198, 0.332, 0.9613], ["O", 0.5684, 0.0549, 0.9634], ["Si", 0.9898, 0.6505, 0.7614], ["O", 0.3098, 0.1433, 0.9635], ["N", 0.4242, 0.4868, 0.9633], ["Ba", 0.3149, 0.8763, 0.8502], ["Ba", 0.0394, 0.9917, 0.7201], ["O", 0.9058, 0.0205, 0.8399], ["Si", 0.1967, 0.5804, 0.797], ["Ba", 0.1613, 0.697, 0.9249], ["Ba", 0.0606, 0.4173, 0.8676], ["O", 0.7241, 0.3524, 0.5876], ["O", 0.2798, 0.7217, 0.6991], ["Ba", 0.1969, 0.7426, 0.6327], ["O", 0.4476, 0.2827, 0.7591], ["N", 0.3513, 0.5743, 0.9242], ["Ba", 0.478, 0.6099, 0.8298], ["O", 0.8262, 0.1758, 0.5856], ["O", 0.8174, 0.5468, 0.7583], ["Si", 0.4456, 0.6531, 0.8962], ["N", 0.6147, 0.7796, 0.9592], ["O", 0.1405, 0.862, 0.9658], ["N", 0.3108, 0.6122, 0.5918], ["N", 0.8286, 0.7643, 0.6738], ["Ba", 0.4992, 0.1869, 0.6193], ["O", 0.0101, 0.7862, 0.7795], ["O", 0.4458, 0.8397, 0.7552], ["Si", 0.9916, 0.1592, 0.9458], ["Ba", 0.1221, 0.0906, 0.8843], ["Si", 0.4374, 0.7546, 0.7815], ["Ba", 0.2796, 0.9537, 0.7677], ["Si", 0.1714, 0.1708, 0.5988], ["O", 0.9959, 0.5316, 0.9642], ["Ba", 0.537, 0.956, 0.7086], ["O", 0.6477, 0.3554, 0.6596], ["O", 0.6312, 0.1057, 0.659], ["Si", 0.5448, 0.2381, 0.8487], ["Si", 0.9737, 0.3306, 0.648], ["Si", 0.3141, 0.4106, 0.9378], ["Si", 0.8429, 0.5012, 0.9525], ["Ba", 0.6518, 0.3181, 0.7856], ["O", 0.7946, 0.7387, 0.8314], ["O", 0.5544, 0.1088, 0.8627], ["N", 0.0314, 0.0103, 0.5894], ["O", 0.2396, 0.2822, 0.6775], ["Ba", 0.2091, 0.2136, 0.818], ["O", 0.866, 0.5476, 0.9221], ["O", 0.0731, 0.0152, 0.6696], ["N", 0.088, 0.7813, 0.6789], ["Ba", 0.843, 0.5542, 0.7011], ["O", 0.3164, 0.183, 0.5864], ["O", 0.2866, 0.9619, 0.7153], ["Si", 0.0092, 0.8495, 0.5988]]}, "definitions": "The barrier for holes is the channel's valence edge less the insulator's, and that for electrons is the insulator's conduction edge less the channel's. By our own rule, the glass's valence edge passes over one filled level for every 20 anions, which in oxides usually puts it 0.2 to 0.7 eV under the highest, and with nitrogen can put it further. Its conduction edge passes over up to as many empty levels that are spread over fewer than ten atoms.", "run_times": ["r²SCAN and HSE06 on the channel's crystal (4 atoms): 11 s on 16 vCPUs (Intel Xeon).", "melt, quench and vibrations of the glass with PET-MAD, 6 runs (106 atoms): 1,385 to 3,229 s each on 4 vCPUs (AMD EPYC).", "r²SCAN relaxation of the glass in the DFT code, 6 runs (106 atoms): 130 to 795 s each on 16 vCPUs (AMD EPYC, Intel Xeon).", "levels of the glass in the DFT code, once with HSE06 and twice with dielectric-dependent PBE0, 6 runs (106 atoms): 310 to 384 s each on 16 vCPUs (Intel Xeon).", "melt and quench of the insulator on the channel with PET-MAD, 10 runs (291 atoms): 984 to 1,784 s each on 16 vCPUs (AMD EPYC, Intel Xeon).", "r²SCAN relaxation of the stack in the DFT code, 10 runs (381 atoms): 373 to 1,045 s each on 16 vCPUs (AMD EPYC, Intel Xeon)."]}